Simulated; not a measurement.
{"formula": "Bi2CuTiS5", "space_group": "Cmc2_1", "property": "plasma frequency and Fermi velocity", "method": {"name": "r²SCAN+rVV10", "program": "The DFT code and BoltzTraP2 26.3.1", "known_error": "In our tests on 28 metals, its plasma frequencies missed the measured ones by 13% in the median and were mostly too high, most of all in the magnets Fe and FeSn, at 1.7 and 2.6 times the measured."}, "notes": ["BoltzTraP2 interpolated the bands from 279 irreducible k-points. The sums over the Fermi surface are at 300 K, without spin–orbit coupling. The plasma frequency is Drude's, unscreened. All electrons are taken to have one mean free path λ, which isn't calculated. Correlations that make electrons heavier are left out.", "These are the figures of the magnetic order that is given, and can change much with that order.", "The remaining notes are on the crystal's structure and ground state.", "r²SCAN+rVV10 can give a metal moments that are too large, or that the real one lacks, and can choose the wrong order."], "caution": "The crystal's structure or ground state is in some doubt; see the notes after the results.", "structure": {"cell": {"a": 3.635, "b": 16.402, "c": 12.33}, "sites": [["Bi", "4a", 0, 0.1239, 0], ["Bi", "4a", 0, 0.1207, 0.3542], ["Cu", "4a", 0, 0.4351, 0.1343], ["Ti", "4a", 0, 0.1869, 0.7051], ["S", "4a", 0, 0.0482, 0.7414], ["S", "4a", 0, 0.2852, 0.3465], ["S", "4a", 0, 0.3057, 0.071], ["S", "4a", 0, 0.3487, 0.6938], ["S", "4a", 0, 0.4938, 0.4781]], "relaxed_in": "r²SCAN+rVV10", "starting_structure": "a calculated one from the Alexandria database"}, "values": {"plasma_frequency_eV": 1.7, "rms_fermi_velocity_1e5_m_per_s": 2.67, "resistivity_times_mean_free_path_1e-16_ohm_m2": 50.1, "lowest_plasma_frequency_eV": 1.08, "highest_plasma_frequency_eV": 2.25, "resistivity_times_mean_free_path_along_best_axis_1e-16_ohm_m2": 27.6, "resistivity_times_mean_free_path_along_worst_axis_1e-16_ohm_m2": 123, "spin_polarisation_of_current_percent": 4}, "ground_state": {"method": "r²SCAN+rVV10", "program": "dft", "energy_above_hull_meV_per_atom": 95, "magnetic_order": "ferromagnetic", "kind_of_order_is_decided_in_this_method": false}, "notes_on_the_results": {"notes": ["The plasma frequency is 2.25 eV along a, 1.56 along c and 1.08 along b, with a root mean square of 1.70.", "The resistivity times λ is 27.6 × 10⁻¹⁶ Ω m² along a, 64.9 along c and 123 along b, with a harmonic mean of 50.1.", "The mean plasma frequency is 1.23 eV for the majority spin and 1.18 eV for the minority spin, which add in squares. In these sums the two spins have 0.23 and 0.09 states per eV and atom, with root-mean-square velocities of 2.25 and 3.56 × 10⁵ m/s. With one relaxation time, the current's spin polarisation is 4%, in favour of the majority spin.", "The remaining notes are on the crystal's structure and ground state.", "The magnetic order is undecided, since the lowest states are too close to rank with confidence.", "Spin–orbit coupling takes the ground state's largest spin moment from 0.28 to 0.08 μB."]}, "run_times": {"this_property": ["r²SCAN+rVV10 single point with band energies, 5 runs (18 atoms, 240 k-points, spin-polarised): from 48 s (bands at 54 k-points) to 3.1 min (bands at 320 k-points) on 16 vCPUs (AMD EPYC), summing to 8.4 min.", "BoltzTraP2, band interpolation and Boltzmann transport, 3 runs (18 atoms): from 3 s (10 bands, 279 irreducible k-points) to 5 s (9 bands, 54 irreducible k-points) on 4 vCPUs (Intel Xeon), summing to 12 s.", "Together these used 2.3 vCPU-hours."]}}